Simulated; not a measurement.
{"property": "migration barrier of a dopant or an impurity", "host": "Ag", "host_structure": "fcc", "guest": "Ta", "defect": "Ta on a site of Ag, paired with a vacancy of Ag", "definition": "The highest point of the lowest path that was found on which the guest can travel without end in at least one direction, counted from the defect's lowest form (a form is a relaxed local minimum). As for diffusion in equilibrium, the path needn't pass through that form, though a guest that starts there has to get out of it first. Only paths on which the vacancy stays within 4.2 Å of the guest's site count, so the path has any way that the vacancy needs round the guest as well as their exchange. It leaves out the energy to form the vacancy.", "method": "Plane-wave PAW DFT in our DFT code, on the host's r²SCAN lattice, with the supercell fixed and all atoms free. Forms were relaxed from many starts and joined by climbing-image elastic bands, in r²SCAN at 420 eV, in 108 sites with 2×2×2 k-points. In all it took 7 relaxations and 7 bands in r²SCAN. r²SCAN's barrier is from single points on the deciding structures, at 520 eV with 4×4×4 k-points. The moments were free, from one start in which none was reversed. There is no zero-point, thermal, spin–orbit or added dispersion term.", "known_errors": "r²SCAN missed 10 measured activation energies of solutes in Cu and Al by 0.23 eV on average (at worst 0.56 too low). No other host was checked. The search can miss a lower form or path. A second one, with other random starts and twice the effort, moved 3 of 97 barriers by over 0.1 eV. VASP, on the same structures, came within 0.02 eV of 18 r²SCAN barriers of closed-shell defects in hosts with a gap, on average, and 0.11 at worst.", "doubts": ["Some of these results are doubtful; see the notes after them."], "migration_barrier_eV": {"r2SCAN": 1.1}, "r2SCAN_barrier_is_for_travel": "in all three dimensions", "highest_hop_in_which_the_guest_moves": {"top_over_the_lowest_form_eV": {"r2SCAN": 1.1}, "top_over_its_own_lower_end_in_r2SCAN_as_relaxed_eV": 0.98}, "diffusion_by_thermal_vacancies": {"about": "The activation energy is the formation energy, less the binding (positive if they attract), plus the migration barrier, all in r²SCAN.", "r2SCAN_vacancy_formation_eV": 0.86, "r2SCAN_binding_of_the_lowest_pair_eV": 0.01, "r2SCAN_activation_energy_eV": 1.95}, "directions": {"about": "These are r²SCAN's as relaxed, and those by extent count from form A. Directions and planes are in the conventional cell, and stand for their equivalents, which together may span more dimensions than one path does. All but the lowest had a lighter search, and so are upper bounds.", "r2SCAN_barriers_by_extent_of_travel_eV": {"in all three dimensions": 1.17}}, "path": {"about": "Structures and energies here are r²SCAN's as relaxed, before the final single points, and energies count from form A. A letter stands for all of a form's copies by symmetry, and a hop may be taken either way. Up to five of the lowest forms are listed, with those on the path. Other atoms than those named may lie well off their sites.", "forms": {"A": {"r2SCAN_energy_eV": 0.0, "is": "Ta on a site of Ag, with a site of Ag empty 4.1 Å from its own. Nearest to the guest are 12 Ag at 2.88 to 2.89 Å."}, "B": {"r2SCAN_energy_eV": 0.19, "is": "Ta on a site of Ag, with a site of Ag empty 2.9 Å from its own. Nearest to the guest are 11 Ag at 2.84 to 2.90 Å."}}, "hops": [{"hop": 1, "between": ["B", "A"], "largest_moves": "Ag by 2.8 Å", "r2SCAN_energies_along_it_eV": [0.19, 0.29, 0.51, 0.66, 0.59, 0.39, 0.12, 0.0]}, {"hop": 2, "between": ["B", "B"], "largest_moves": "Ta by 2.8 Å", "r2SCAN_energies_along_it_eV": [0.19, 0.36, 0.77, 1.17, 1.12, 0.77, 0.29, 0.19], "is_the_highest": true, "its_moments_or_occupations_change_on_the_way": true}], "a_sequence_of_hops_that_repeats": [1, 2, 1], "at_the_highest_saddle": "Nearest to the guest are 4 Ag at 2.70 Å and 4 Ag at 3.06 Å."}, "r2SCAN_as_relaxed_by_sites_in_the_supercell_eV": {"108": 1.17}, "structures": {"about": "The cells are the host's r²SCAN ones. The atoms are those within 4.5 Å of the guest, in Å from it, as r²SCAN relaxed them. The saddle needn't lie beside the lowest form.", "space_group": "Fm-3m (225)", "conventional_cell_ang": [[4.104, 0.0, 0.0], [0.0, 4.104, 0.0], [0.0, 0.0, 4.104]], "supercell_ang": [[0.0, -12.311, 0.0], [-12.311, 0.0, 0.0], [0.0, 0.0, -12.311]], "lowest_form": ["Ta 0.00 0.00 0.00", "Ag -0.01 -2.04 -2.04", "Ag -0.01 -2.04 2.04", "Ag -0.01 2.04 -2.04", "Ag -0.01 2.04 2.04", "Ag -2.06 -2.01 0.00", "Ag -2.06 0.00 2.01", "Ag -2.06 0.00 -2.01", "Ag -2.06 2.01 0.00", "Ag 2.04 -2.04 0.00", "Ag 2.04 0.00 2.04", "Ag 2.04 0.00 -2.04", "Ag 2.04 2.04 0.00", "Ag 0.00 -4.12 0.00", "Ag 0.00 0.00 -4.12", "Ag 0.00 0.00 4.12", "Ag 0.00 4.12 0.00", "Ag 4.13 0.00 0.00"], "highest_saddle": ["Ta 0.00 0.00 0.00", "Ag -1.05 -1.05 2.26", "Ag -1.05 -1.05 -2.26", "Ag 1.05 1.05 -2.26", "Ag 1.05 1.05 2.26", "Ag 2.91 0.93 0.00", "Ag 0.93 2.91 0.00", "Ag -0.93 -2.91 0.00", "Ag -2.91 -0.93 0.00", "Ag 3.01 -1.02 2.04", "Ag -1.02 3.01 2.04", "Ag -1.02 3.01 -2.04", "Ag 3.01 -1.02 -2.04", "Ag -3.02 1.02 2.04", "Ag 1.02 -3.02 2.04", "Ag -3.02 1.02 -2.04", "Ag 1.02 -3.02 -2.04", "Ag -3.03 3.03 0.00", "Ag 3.03 -3.03 0.00", "Ag 1.05 -1.05 4.19", "Ag -1.05 1.05 4.19", "Ag 1.05 -1.05 -4.19", "Ag -1.05 1.05 -4.19"]}, "notes_on_the_results": {"doubts": ["The lowest form has the vacancy as far from the guest as the definition allows, so they may repel, and be kept together only by the definition. r²SCAN's barrier counts from a separation of 4.1 Å, and leaves out any work to bring the vacancy there."]}, "warnings_in_any_run_including_those_set_aside": {"cutoff_below_recommended": "The cutoff of 420 eV is below the recommended 500 eV.", "lost_moment": "An atom or the cell lost its initial magnetic moment.", "changed_spin": "The magnetic moment of an atom or the cell changed by 0.3 Bohr magnetons between two SCF runs.", "neb_electronic_states": "The barrier may be based on energies from two different electronic states."}, "run_times": ["a stretch of the search, which is many r²SCAN relaxations and elastic bands, in our DFT code, 3 runs (107 atoms): 1,449 to 8,781 s each on 32 vCPUs (AMD EPYC, Intel Xeon).", "r²SCAN single point, at the higher cutoff and on the finer mesh, in our DFT code, 3 runs (107 atoms): 577 to 649 s each on 32 vCPUs (AMD EPYC).", "r²SCAN relaxation and single point of a cell without the pair, in our DFT code, 2 runs (107 to 108 atoms): 594 to 624 s each on 16 vCPUs (AMD EPYC).", "r²SCAN relaxation and single point of a cell without the pair, in our DFT code (108 atoms): 1,584 s on 32 vCPUs (Intel Xeon)."]}